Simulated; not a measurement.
{"formula": "CaZn3F8", "space_group": "Cm", "property": "band gap under pressure", "method": {"name": "r²SCAN, from cells of slightly less and more volume with the shape and atoms relaxed, at 0 K", "program": "dft", "known_error": "In our tests of r²SCAN on nine mostly stiff crystals without moments, the gap's dE/d ln V was on average 1.0 eV from the measured one and its dE/dP 7 meV per GPa, though a soft crystal's error per GPa can be many times that."}, "notes": ["The remaining notes are on the crystal's structure and ground state.", "The gap of a halide in r²SCAN is typically 25 to 35% too narrow, by our tests."], "values": {"gap_slope_with_pressure_meV_per_GPa": 17.1, "gap_slope_with_log_volume_eV": -1.35, "least_direct_gap_slope_with_log_volume_eV": -2.18, "hydrostatic_bulk_modulus_GPa": 79.1}, "structure": {"cell": {"a": 12.441, "b": 3.9, "c": 6.498, "beta": 95.26}, "sites": [["Ca", "2a", 0, 0, 0], ["Zn", "2a", 0.1715, 0, 0.5673], ["Zn", "2a", 0.282, 0, 0.1366], ["Zn", "2a", 0.4728, 0, 0.5203], ["F", "2a", 0.1365, 0, 0.2487], ["F", "2a", 0.1794, 0, 0.8729], ["F", "2a", 0.3141, 0, 0.462], ["F", "2a", 0.4589, 0, 0.2098], ["F", "2a", 0.4603, 0, 0.8263], ["F", "2a", 0.6403, 0, 0.5563], ["F", "2a", 0.819, 0, 0.0864], ["F", "2a", 0.9989, 0, 0.5697]], "relaxed_in": "r²SCAN", "starting_structure": "a calculated one from the Alexandria database"}, "ground_state": {"method": "r²SCAN", "program": "dft", "energy_above_hull_meV_per_atom": 58, "band_gap_eV": 4.64, "magnetic_order": "none"}, "notes_on_the_results": {"notes": ["With 2% less and more volume (steps of 0.02 in ln V), and the shape and atoms relaxed, the pressure changes by +1.62 and −1.55 GPa, which is a bulk modulus of 79.1 GPa. Each 1% of volume changes a by 0.44%, b by 0.24% and c by 0.34%, and the angles too.", "The r²SCAN gap changes by +27 meV when squeezed and by −27 meV when stretched, so dE/d ln V is −1.35 eV and dE/dP is 17.1 meV per GPa.", "The least direct gap changes by +42 meV when squeezed and by −45 meV when stretched, so its dE/d ln V is −2.18 eV and its dE/dP is 27.6 meV per GPa."]}, "run_times": {"this_property": ["r²SCAN relaxation in a fixed cell, 9 runs (12 atoms, 270 k-points): from 11 s (2 steps) to 23 s (4 steps) on 16 vCPUs (AMD EPYC), summing to 2.8 min.", "r²SCAN single point with band energies, 3 runs (12 atoms, 60 k-points, bands at 43 k-points): 11 to 15 s each on 4 vCPUs (AMD EPYC), summing to 40 s.", "Together these used 47 vCPU-minutes."]}}